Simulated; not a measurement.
{"formula": "Sr5Ca3Mn5Ti3O24", "space_group": "P1", "property": "electric field gradients and quadrupole couplings", "method": {"name": "r²SCAN+U (U = 1.7 eV on Mn and 1.4 eV on Ti)", "program": "dft", "known_error": "In our tests on 74 crystals, none a known magnet or with a U, 83 quadrupole couplings lay typically 10% from the measured ones, but small ones can be far off, and in four salts with nearly degenerate d orbitals Fe's Mössbauer splittings were mostly 1.6 to 3 times too large."}, "notes": ["The gradients are for atoms at rest. Vzz is the tensor's principal value of largest size. A coupling is the size of eQVzz/h, for the isotope's tabulated quadrupole moment Q (Stone, IAEA, INDC(NDS)-0833, 2021). A site's number counts its element's sites in the structure's order.", "The gradients are those of the magnetic state, whose order, uneven filling of the orbitals or slight distortion can give a site a gradient or an asymmetry that the structure's symmetry forbids. Where it makes a site's atoms differ, the largest is given. An NQR line leaves out the hyperfine field of that order, which would split it.", "The remaining notes are on the crystal's structure and ground state.", "In our tests on oxides, the gap in r²SCAN with a U missed measured ones by 0.5 eV on average, and was about as often too wide as too narrow.", "r²SCAN+U can choose the wrong magnetic order, or give one to a crystal that really has none."], "caution": "Some of these results are doubtful; see the notes after them.", "values": {"sites": {"Sr1": {"Vzz_1e21_V_per_m2": -3.98, "asymmetry": 0.18, "isotope": "87Sr", "quadrupole_coupling_size_MHz": 29.3, "highest_NQR_line_MHz": 4.87}, "Sr2": {"Vzz_1e21_V_per_m2": -1.66, "asymmetry": 0.9, "isotope": "87Sr", "quadrupole_coupling_size_MHz": 12.2, "highest_NQR_line_MHz": 1.9}, "Sr3": {"Vzz_1e21_V_per_m2": -2.12, "asymmetry": 0.92, "isotope": "87Sr", "quadrupole_coupling_size_MHz": 15.6, "highest_NQR_line_MHz": 2.42}, "Sr4": {"Vzz_1e21_V_per_m2": 3.37, "asymmetry": 0.94, "isotope": "87Sr", "quadrupole_coupling_size_MHz": 24.8, "highest_NQR_line_MHz": 3.82}, "Sr5": {"Vzz_1e21_V_per_m2": -3.17, "asymmetry": 0.22, "isotope": "87Sr", "quadrupole_coupling_size_MHz": 23.3, "highest_NQR_line_MHz": 3.88}, "Ca1": {"Vzz_1e21_V_per_m2": -1.07, "asymmetry": 0.56, "isotope": "43Ca", "quadrupole_coupling_size_MHz": 1.06, "highest_NQR_line_MHz": 0.219}, "Ca2": {"Vzz_1e21_V_per_m2": 1.61, "asymmetry": 0.79, "isotope": "43Ca", "quadrupole_coupling_size_MHz": 1.59, "highest_NQR_line_MHz": 0.318}, "Ca3": {"Vzz_1e21_V_per_m2": -1.99, "asymmetry": 0.19, "isotope": "43Ca", "quadrupole_coupling_size_MHz": 1.96, "highest_NQR_line_MHz": 0.418}, "Mn1": {"Vzz_1e21_V_per_m2": -0.47, "asymmetry": 0.23, "Vzz_axis": "towards a neighbouring O", "isotope": "55Mn", "quadrupole_coupling_size_MHz": 3.72, "highest_NQR_line_MHz": 1.1}, "Mn2": {"Vzz_1e21_V_per_m2": -3.74, "asymmetry": 0.22, "Vzz_axis": "towards a neighbouring O", "isotope": "55Mn", "quadrupole_coupling_size_MHz": 29.9, "highest_NQR_line_MHz": 8.88}, "Mn3": {"Vzz_1e21_V_per_m2": -4.05, "asymmetry": 0.05, "Vzz_axis": "along a (towards a neighbouring O)", "isotope": "55Mn", "quadrupole_coupling_size_MHz": 32.3, "highest_NQR_line_MHz": 9.69}, "Mn4": {"Vzz_1e21_V_per_m2": -3.89, "asymmetry": 0.26, "Vzz_axis": "along a (towards a neighbouring O)", "isotope": "55Mn", "quadrupole_coupling_size_MHz": 31.1, "highest_NQR_line_MHz": 9.2}, "Mn5": {"Vzz_1e21_V_per_m2": 4.01, "asymmetry": 0.02, "Vzz_axis": "towards a neighbouring O", "isotope": "55Mn", "quadrupole_coupling_size_MHz": 32.0, "highest_NQR_line_MHz": 9.61}, "Ti1": {"Vzz_1e21_V_per_m2": -3.37, "asymmetry": 0.12, "isotope": "49Ti", "quadrupole_coupling_size_MHz": 20.1, "highest_NQR_line_MHz": 4.31}, "Ti2": {"Vzz_1e21_V_per_m2": -3.53, "asymmetry": 0.19, "isotope": "49Ti", "quadrupole_coupling_size_MHz": 21.1, "highest_NQR_line_MHz": 4.5}, "Ti3": {"Vzz_1e21_V_per_m2": 2.98, "asymmetry": 0.09, "isotope": "49Ti", "quadrupole_coupling_size_MHz": 17.8, "highest_NQR_line_MHz": 3.81}, "O1": {"Vzz_1e21_V_per_m2": 7.22, "asymmetry": 0.11, "isotope": "17O", "quadrupole_coupling_size_MHz": 4.47, "highest_NQR_line_MHz": 1.34}, "O2": {"Vzz_1e21_V_per_m2": 7.27, "asymmetry": 0.09, "isotope": "17O", "quadrupole_coupling_size_MHz": 4.5, "highest_NQR_line_MHz": 1.35}, "O3": {"Vzz_1e21_V_per_m2": 7.28, "asymmetry": 0.14, "isotope": "17O", "quadrupole_coupling_size_MHz": 4.51, "highest_NQR_line_MHz": 1.35}, "O4": {"Vzz_1e21_V_per_m2": 12.0, "asymmetry": 0.09, "isotope": "17O", "quadrupole_coupling_size_MHz": 7.42, "highest_NQR_line_MHz": 2.22}, "O5": {"Vzz_1e21_V_per_m2": 12.2, "asymmetry": 0.04, "isotope": "17O", "quadrupole_coupling_size_MHz": 7.57, "highest_NQR_line_MHz": 2.27}, "O6": {"Vzz_1e21_V_per_m2": 12.2, "asymmetry": 0.04, "isotope": "17O", "quadrupole_coupling_size_MHz": 7.54, "highest_NQR_line_MHz": 2.26}, "O7": {"Vzz_1e21_V_per_m2": 12.0, "asymmetry": 0.11, "isotope": "17O", "quadrupole_coupling_size_MHz": 7.44, "highest_NQR_line_MHz": 2.23}, "O8": {"Vzz_1e21_V_per_m2": 12.3, "asymmetry": 0.04, "isotope": "17O", "quadrupole_coupling_size_MHz": 7.62, "highest_NQR_line_MHz": 2.29}, "O9": {"Vzz_1e21_V_per_m2": 12.3, "asymmetry": 0.1, "isotope": "17O", "quadrupole_coupling_size_MHz": 7.59, "highest_NQR_line_MHz": 2.27}, "O10": {"Vzz_1e21_V_per_m2": 11.9, "asymmetry": 0.13, "isotope": "17O", "quadrupole_coupling_size_MHz": 7.39, "highest_NQR_line_MHz": 2.21}, "O11": {"Vzz_1e21_V_per_m2": 12.4, "asymmetry": 0.07, "isotope": "17O", "quadrupole_coupling_size_MHz": 7.68, "highest_NQR_line_MHz": 2.3}, "O12": {"Vzz_1e21_V_per_m2": 7.39, "asymmetry": 0.11, "isotope": "17O", "quadrupole_coupling_size_MHz": 4.58, "highest_NQR_line_MHz": 1.37}, "O13": {"Vzz_1e21_V_per_m2": 7.37, "asymmetry": 0.12, "isotope": "17O", "quadrupole_coupling_size_MHz": 4.56, "highest_NQR_line_MHz": 1.36}, "O14": {"Vzz_1e21_V_per_m2": 7.53, "asymmetry": 0.04, "isotope": "17O", "quadrupole_coupling_size_MHz": 4.66, "highest_NQR_line_MHz": 1.4}, "O15": {"Vzz_1e21_V_per_m2": 12.4, "asymmetry": 0.03, "isotope": "17O", "quadrupole_coupling_size_MHz": 7.69, "highest_NQR_line_MHz": 2.31}, "O16": {"Vzz_1e21_V_per_m2": 7.18, "asymmetry": 0.1, "isotope": "17O", "quadrupole_coupling_size_MHz": 4.44, "highest_NQR_line_MHz": 1.33}, "O17": {"Vzz_1e21_V_per_m2": 1.81, "asymmetry": 0.77, "isotope": "17O", "quadrupole_coupling_size_MHz": 1.12, "highest_NQR_line_MHz": 0.308}, "O18": {"Vzz_1e21_V_per_m2": 1.8, "asymmetry": 0.24, "isotope": "17O", "quadrupole_coupling_size_MHz": 1.11, "highest_NQR_line_MHz": 0.33}, "O19": {"Vzz_1e21_V_per_m2": 6.97, "asymmetry": 0.09, "isotope": "17O", "quadrupole_coupling_size_MHz": 4.32, "highest_NQR_line_MHz": 1.29}, "O20": {"Vzz_1e21_V_per_m2": 7.87, "asymmetry": 0.18, "isotope": "17O", "quadrupole_coupling_size_MHz": 4.87, "highest_NQR_line_MHz": 1.45}, "O21": {"Vzz_1e21_V_per_m2": 1.42, "asymmetry": 0.09, "isotope": "17O", "quadrupole_coupling_size_MHz": 0.879, "highest_NQR_line_MHz": 0.263}, "O22": {"Vzz_1e21_V_per_m2": 7.56, "asymmetry": 0.21, "isotope": "17O", "quadrupole_coupling_size_MHz": 4.68, "highest_NQR_line_MHz": 1.39}, "O23": {"Vzz_1e21_V_per_m2": 1.36, "asymmetry": 0.5, "isotope": "17O", "quadrupole_coupling_size_MHz": 0.845, "highest_NQR_line_MHz": 0.243}, "O24": {"Vzz_1e21_V_per_m2": 11.9, "asymmetry": 0.08, "isotope": "17O", "quadrupole_coupling_size_MHz": 7.38, "highest_NQR_line_MHz": 2.21}}}, "structure": {"cell": {"a": 7.64, "b": 7.618, "c": 7.624, "alpha": 89.99, "beta": 90.2, "gamma": 90.01}, "sites": [["Sr", "1a", 0, 0, 0], ["Sr", "1a", -0.004, 1.0007, 0.5004], ["Sr", "1a", 0.4972, 0.4964, 0.0099], ["Sr", "1a", 0.4893, -0.0006, 0.5005], ["Sr", "1a", 0.4872, -0.0002, 0.0029], ["Ca", "1a", 0.0123, 0.4976, 0.5101], ["Ca", "1a", 0.0128, 0.4966, 1.0187], ["Ca", "1a", 0.4984, 0.4953, 0.5092], ["Mn", "1a", 0.2476, 0.2514, 0.2565], ["Mn", "1a", 0.2478, 0.7449, 0.2565], ["Mn", "1a", 0.2471, 0.745, 0.7543], ["Mn", "1a", 0.247, 0.2517, 0.7543], ["Mn", "1a", 0.7483, 0.2508, 0.2563], ["Ti", "1a", 0.7502, 0.2517, 0.7533], ["Ti", "1a", 0.7482, 0.7446, 0.2571], ["Ti", "1a", 0.7502, 0.7452, 0.7539], ["O", "1a", 0.0024, 0.2376, 0.7387], ["O", "1a", 0.0035, 0.7228, 0.2767], ["O", "1a", 0.0029, 0.7599, 0.7329], ["O", "1a", 0.2201, 0.4983, 0.7754], ["O", "1a", 0.2258, 0.759, 0.0057], ["O", "1a", 0.2291, -0.0007, 0.2712], ["O", "1a", 0.2639, 0.2767, 0.5051], ["O", "1a", 0.231, 0.2377, 0.006], ["O", "1a", 0.2612, -0.0011, 0.7395], ["O", "1a", 0.2708, 0.72, 0.5053], ["O", "1a", 0.2653, 0.4981, 0.2375], ["O", "1a", 0.4924, 0.2677, 0.7636], ["O", "1a", 0.4927, 0.7297, 0.7692], ["O", "1a", 0.4931, 0.7634, 0.2375], ["O", "1a", 0.4962, 0.2314, 0.2409], ["O", "1a", 0.7242, 0.4942, 0.292], ["O", "1a", 0.7322, 0.7785, 0.5032], ["O", "1a", 0.7358, -0.001, 0.7829], ["O", "1a", 0.7664, 0.2857, 0.0081], ["O", "1a", 0.7355, 0.2178, 0.4996], ["O", "1a", 0.7712, 0.7112, 0.0046], ["O", "1a", 0.7655, 0.0029, 0.2257], ["O", "1a", 0.7599, 0.4981, 0.711], ["O", "1a", 0.999, 0.2788, 0.2735]], "relaxed_in": "r²SCAN+U (U = 1.7 eV on Mn and 1.4 eV on Ti)", "starting_structure": "a calculated one from the Alexandria database"}, "ground_state": {"method": "r²SCAN+U", "program": "dft", "energy_above_hull_meV_per_atom": 31, "magnetic_order": "ferrimagnetic", "kind_of_order_is_decided_in_this_method": false}, "notes_on_the_results": {"notes": ["By Löwdin's projections, Mn3's d orbitals hold 4.97 electrons, and dxy + dx²−y² − (dxz + dyz)/2 − dz² is −0.04, with z along the axis of Vzz; Mn4's d orbitals hold 4.98 electrons, and dxy + dx²−y² − (dxz + dyz)/2 − dz² is −0.03, with z along the axis of Vzz; Mn5's d orbitals hold 4.97 electrons, and dxy + dx²−y² − (dxz + dyz)/2 − dz² is +0.04, with z along the axis of Vzz. These counts move charge from anions to cations, so they compare only between sites with like neighbours, and to about 0.03 electron. A positive imbalance makes Vzz more positive, but uneven p orbitals, which aren't counted, often outweigh it.", "Where the asymmetry is near 1, Vzz's sign and axis say little.", "The remaining notes are on the crystal's structure and ground state.", "The crystal's relaxation moved far from the starting structure.", "The magnetic order is undecided, since the lowest states are too close to rank with confidence."]}, "run_times": {"this_property": ["r²SCAN+U single point with electric field gradients (40 atoms, 96 k-points, spin-polarised): 4.2 min on 16 vCPUs (AMD EPYC).", "r²SCAN+U single point (40 atoms, 96 k-points, spin-polarised): 3.5 min on 16 vCPUs (AMD EPYC).", "Together these used 2.1 vCPU-hours."]}}